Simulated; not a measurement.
{"formula": "Ba2Mn2As2O", "space_group": "C2/m", "property": "infrared spectrum", "method": {"name": "r²SCAN, from the harmonic vibrations at Γ and the Born charges, with those charges from Berry phases, and with the electronic permittivity in PBEsol+U (U = 3.9 eV on Mn)", "program": "dft", "known_error": "In our tests of r²SCAN on 200 measured infrared and Raman lines of 41 crystals, half of the frequencies were within 1.6% and nine in ten within 7%, soft ones worst, but no intensity was compared with a measurement; none of those tests was on a magnet."}, "notes": ["By symmetry, the optical modes are 6Ag + 3Bg, seen in Raman spectra alone; and 3Au + 6Bu, seen in infrared spectra alone.", "The lines are at their harmonic, transverse frequencies. Stability away from Γ wasn't calculated. Intensities are areas, averaged over directions and for a mole of the formula as it's written. A relative one has the largest as 100, and is null where symmetry forbids the line. Brackets give the direction of the field that is absorbed. Only the main shares of the kinetic energy are given. A line with no motion named may still stretch bonds.", "The remaining notes are on the crystal's structure and ground state.", "r²SCAN can choose the wrong magnetic order, or give one to a crystal that really has none."], "caution": "Some of these results are doubtful; see the notes after them.", "values": {"infrared_active_lines": 9, "strongest_line_cm-1": 480, "its_intensity_km_per_mol": 1263, "total_intensity_km_per_mol": 2843, "highest_polar_longitudinal_frequency_cm-1": 527, "lines": [{"frequency_cm-1": 61, "symmetry": "Bg", "relative_intensity": null, "raman_active": true, "kinetic_energy": "Ba 100%"}, {"frequency_cm-1": 88, "symmetry": "Ag", "relative_intensity": null, "raman_active": true, "kinetic_energy": "Ba 95%"}, {"frequency_cm-1": 88, "symmetry": "Bu (⊥ b)", "relative_intensity": 21, "raman_active": false, "kinetic_energy": "Ba 49%, As 32%, Mn 15%"}, {"frequency_cm-1": 95, "symmetry": "Au (∥ b)", "relative_intensity": 17, "raman_active": false, "kinetic_energy": "Ba 50%, As 28%, Mn 18%"}, {"frequency_cm-1": 96, "symmetry": "Ag", "relative_intensity": null, "raman_active": true, "kinetic_energy": "Ba 79%, As 16%"}, {"frequency_cm-1": 109, "symmetry": "Bg", "relative_intensity": null, "raman_active": true, "kinetic_energy": "As 64%, Mn 36%"}, {"frequency_cm-1": 128, "symmetry": "Bu (⊥ b)", "relative_intensity": 18, "raman_active": false, "kinetic_energy": "Ba 50%, As 30%, Mn 18%"}, {"frequency_cm-1": 132, "symmetry": "Ag", "relative_intensity": null, "raman_active": true, "kinetic_energy": "As 57%, Mn 30%"}, {"frequency_cm-1": 159, "symmetry": "Ag", "relative_intensity": null, "raman_active": true, "kinetic_energy": "As 82%"}, {"frequency_cm-1": 180, "symmetry": "Bu (⊥ b)", "relative_intensity": 5, "raman_active": false, "kinetic_energy": "Mn 54%, As 43%", "motion": "shifts Mn₂O groups"}, {"frequency_cm-1": 195, "symmetry": "Ag", "relative_intensity": null, "raman_active": true, "kinetic_energy": "Mn 65%, As 30%", "motion": "turns Mn₂O groups"}, {"frequency_cm-1": 203, "symmetry": "Au (∥ b)", "relative_intensity": 3, "raman_active": false, "kinetic_energy": "O 74%, As 22%"}, {"frequency_cm-1": 212, "symmetry": "Bu (⊥ b)", "relative_intensity": 0, "raman_active": false, "kinetic_energy": "As 36%, O 34%, Mn 29%", "motion": "stretches Mn–As"}, {"frequency_cm-1": 216, "symmetry": "Bg", "relative_intensity": null, "raman_active": true, "kinetic_energy": "Mn 64%, As 36%", "motion": "turns Mn₂O groups"}, {"frequency_cm-1": 224, "symmetry": "Au (∥ b)", "relative_intensity": 36, "raman_active": false, "kinetic_energy": "Mn 58%, As 23%, O 19%", "motion": "stretches Mn–As"}, {"frequency_cm-1": 228, "symmetry": "Ag", "relative_intensity": null, "raman_active": true, "kinetic_energy": "Mn 85%", "motion": "stretches Mn–O symmetrically"}, {"frequency_cm-1": 247, "symmetry": "Bu (⊥ b)", "relative_intensity": 26, "raman_active": false, "kinetic_energy": "O 60%, Mn 35%", "motion": "bends Mn₂O groups"}, {"frequency_cm-1": 480, "symmetry": "Bu (⊥ b)", "relative_intensity": 100, "raman_active": false, "kinetic_energy": "O 92%", "motion": "stretches Mn–O antisymmetrically"}]}, "structure": {"cell": {"a": 12.038, "b": 4.199, "c": 7.53, "beta": 121.79}, "sites": [["Ba", "4i", 0.4509, 0, 0.7035], ["Mn", "4i", 0.1865, 0, 0.0677], ["As", "4i", 0.1895, 0, 0.7304], ["O", "2a", 0, 0, 0]], "relaxed_in": "r²SCAN", "starting_structure": "a calculated one from the Materials Project"}, "ground_state": {"method": "r²SCAN", "program": "dft", "energy_above_hull_meV_per_atom": 0, "magnetic_order": "antiferromagnetic"}, "notes_on_the_results": {"notes": ["HSE06 gave no electronic permittivity. The response to a field didn't converge with the k-points of our usual mesh, and no finer one was run. So PBEsol stood in for HSE06, with a U of 3.9 eV on Mn. In our tests PBEsol+U's value was 8 to 34% above HSE06's in seven magnets, and 81% in one with a narrow gap, so it doesn't compare well with another crystal's in HSE06.", "The Born charges, as means over directions and each element's atoms, are 2.82 for Ba, 1.25 for Mn, −2.62 for As and −2.90 for O.", "The remaining notes are on the crystal's structure and ground state.", "Without a U, the gap in r²SCAN of a compound with moments on an open d shell can be several times too narrow."]}, "run_times": {"this_property": ["r²SCAN finite-difference Γ-point phonons with their ground state (7 atoms, 144 k-points, spin-polarised): 8.8 min on 16 vCPUs (AMD EPYC).", "r²SCAN single point with Berry-phase polarisation, 15 runs (7 atoms, 9×9×9 k-mesh, spin-polarised): 81 s to 2.9 min each on 16 vCPUs (AMD EPYC), summing to 30 min.", "HSE06 single point (7 atoms, 60 k-points, spin-polarised): 36 s on 16 vCPUs (AMD EPYC).", "HSE06 DFPT permittivity and Born charges with their ground state (7 atoms, 60 k-points, spin-polarised): 17 min on 32 vCPUs (AMD EPYC).", "PBEsol+U single point, 2 runs (7 atoms, spin-polarised): 10 s (60 k-points) and 22 s (240 k-points) on 4 vCPUs (AMD EPYC).", "PBEsol+U single point with band energies (7 atoms, 240 k-points, bands at 110 k-points, spin-polarised): 17 s on 16 vCPUs (AMD EPYC).", "PBEsol+U single point with band energies (7 atoms, 240 k-points, bands at 5 k-points, spin-polarised): 19 s on 4 vCPUs (AMD EPYC).", "PBEsol+U DFPT permittivity and Born charges with their ground state (7 atoms, 144 k-points, 192-point k-mesh for the field's response in a reduced basis, spin-polarised): 2.7 min on 16 vCPUs (AMD EPYC).", "Together these used 20 vCPU-hours."]}}